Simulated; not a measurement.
{"formula": "NaBa3Os2O9", "space_group": "P6_3/mmc", "property": "relaxed structure and formation energy", "method": {"name": "r²SCAN", "program": "dft", "known_error": "On oxides and halides in our tests, it missed measured formation enthalpies by 0.07 eV per atom and volumes by 1% on average. Its competing phases and elements may have used any of our builds. Put on one zero, their energies agreed within 0.13 meV per atom in nine of ten, but about one magnetic run in fifty ended in another state."}, "notes": ["A learned potential took the relaxation's first steps, and DFT finished it. No distortion of lower symmetry was looked for, except any that an order of spins or orbitals brings, so the crystal may be unstable against one.", "The values with spin–orbit coupling rest on a further run, with no atom moved and the spins started along c. All the others leave it out.", "The hull is built from a list of measured and predicted phases of these elements, in the same method. Most of those were relaxed by a learned potential and then loosely by DFT, which in a few left the potential's cell as it was.", "In our tests the cohesive energies of 22 transition metals missed by 0.4 eV per atom on average, and a compound carries its elements' errors in proportion.", "The states at the Fermi level are averaged over about 0.1 eV.", "A label such as Ba1 counts that element's sites, in the structure's order.", "The formation energy is relative to bcc Na, bcc Ba, hcp Os and O₂ molecules.", "A real form can lie above another if it is made at high pressure or temperature. DFT can also misrank two forms, as r²SCAN puts rutile above anatase, and hcp Co above bcc.", "Without a U, r²SCAN can turn an insulating oxide or halide with moments into a metal.", "The magnetic orders were compared without spin–orbit coupling, which is strong on Os, and can change which is lowest.", "r²SCAN can give a metal moments that are too large, or that the real one lacks, and can choose the wrong order."], "caution": "Some of these results are doubtful; see the notes after them.", "values": {"formation_energy_eV_per_atom": -2.166, "energy_above_hull_meV_per_atom": 14, "cohesive_energy_eV_per_atom": 5.43, "band_gap_eV": 0.0, "states_at_fermi_level_per_eV_per_atom": 0.31, "unenhanced_sommerfeld_coefficient_mJ_per_K2_per_mol_of_atoms": 0.74, "density_g_per_cm3": 7.4, "volume_Å3_per_atom": 14.35, "magnetic_order": "ferromagnetic", "kind_of_order_is_decided_in_this_method": true, "net_moment_μB_per_formula_unit": 3.0, "formation_energy_with_spin_orbit_eV_per_atom": -2.167, "band_gap_with_spin_orbit_eV": 0.0, "states_at_fermi_level_with_spin_orbit_per_eV_per_atom": 0.38, "dimensions_of_bonding": 3, "is_polar": false, "nearest_neighbours_Å": {"Os–O": 1.87, "Na–O": 2.25, "Ba–O": 2.92}, "neighbours": {"Na": "6 O at 2.25 Å [NaO₆ octahedron]", "Ba1": "12 O (6 at 2.92 and 6 at 2.95 Å) [BaO₁₂ anticuboctahedron]", "Ba2": "12 O (3 at 2.92, 6 at 2.95 and 3 at 3.01 Å) [BaO₁₂ cuboctahedron]", "Os": "6 O (3 at 1.87 and 3 at 2.05 Å) and 1 Os at 2.50 Å [OsO₆ octahedron, angles 87 to 93°]", "O1": "2 Os at 2.05 Å (75° apart) and 4 Ba (2 at 2.92 and 2 at 2.95 Å)", "O2": "1 Os at 1.87 Å, 1 Na at 2.25 Å and 4 Ba (1 at 2.92, 2 at 2.95 and 1 at 3.01 Å)"}, "shortest_distances_of_other_pairs_Å": {"Ba–Os": 3.57, "Na–Ba": 3.57}, "lowest_mixture_of_other_formulas": [{"formula": "NaBa2OsO6", "space_group": "Fm-3m", "share_of_atoms": 0.667, "formation_energy_eV_per_atom": -2.208, "structure_is_from": "the Materials Project"}, {"formula": "Ba2OsO5", "space_group": "Pnma", "share_of_atoms": 0.2, "formation_energy_eV_per_atom": -2.258, "structure_is_by_analogy": true}, {"formula": "Ba2Os3O9", "space_group": "I23", "share_of_atoms": 0.117, "formation_energy_eV_per_atom": -1.839, "structure_is_by_analogy": true}, {"formula": "Os", "share_of_atoms": 0.017}], "energy_above_that_mixture_meV_per_atom": -28}, "measured": ["Measured at an unlisted temperature: a = 5.886 Å and c = 14.345 Å (Stitzer et al., Inorganic Chemistry, 2003; COD 4313192). The relaxed volume is the same. In the measured cell, the relaxed fractional coordinates put every atom within 0.03 Å of its measured place.", "Measured: volume 14.35 Å³/atom (293 K, diffraction)."], "structure": {"cell": {"a": 5.9, "c": 14.281}, "sites": [["Na", "2a", 0, 0, 0], ["Ba", "2b", 0, 0, 0.25], ["Ba", "4f", "1/3", "2/3", 0.0883], ["Os", "4f", "1/3", "2/3", 0.6624], ["O", "6h", 0.5082, 0.0164, 0.25], ["O", "12k", 0.18, 0.36, 0.5913]], "relaxed_in": "r²SCAN", "before_relaxation": {"source": "a measured one from the Crystallography Open Database", "space_group": "P6_3/mmc", "cell": {"a": 5.886, "c": 14.345}, "sites": [["Na", "2a", 0, 0, 0], ["Ba", "2b", 0, 0, 0.25], ["Ba", "4f", "1/3", "2/3", 0.0883], ["Os", "4f", "1/3", "2/3", 0.6612], ["O", "6h", 0.5103, 0.0206, 0.25], ["O", "12k", 0.1808, 0.3616, 0.591]]}}, "notes_on_the_results": {"notes": ["Through its 6 O, Na shares faces with 8 Ba, and corners with 6 Os. Through its 12 O, Ba1 shares faces with 2 Na, 6 Ba and 6 Os, and corners with 12 Ba. Through its 12 O, Ba2 shares faces with 3 Na, 7 Ba and 4 Os, and corners with 9 Ba and 3 Os. Through its 6 O, Os shares faces with 7 Ba and 1 Os, and corners with 3 Na and 3 Ba.", "The crystal lies 14 meV per atom above another structure of this formula, one from Alexandria in space group P-3m1. That structure has a formation energy of −2.181 eV per atom and 13.8 Å³ per atom, and is listed with 15 atoms in its primitive cell. On its own mesh of k-points, that structure's gap is zero in r²SCAN (a full calculation may find another magnetic order, and a gap that differs by about 1 eV).", "The relaxed crystal is itself among the listed phases, one from the Materials Project, and the Materials Project or the COD lists a sample in its space group.", "The Os ions lie on a symmetry axis and, by a rough count from the net moment, may have their d level partly filled. Uniform strains that split it led to no clearly lower state, but no run started from a Jahn–Teller distortion that alternates from ion to ion. So r²SCAN could have missed a gap that needs such a distortion, or an order of the orbitals or charges.", "Its Fermi level lies about 0.3 eV below a gap of about 0.6 eV, with 2 holes between them for every 30 atoms."]}, "run_times": {"relaxation_and_ground_state": ["r²SCAN single point, 3 runs (30 atoms): from 16 s (108 k-points, light settings) to 29 s (50 k-points, spin-polarised, light settings) on 4 vCPUs (AMD EPYC), summing to 73 s.", "r²SCAN single point, 21 runs (spin-polarised): from 9 s (30 atoms, 108 k-points, light settings) to 7.4 min (120 atoms, 144 k-points) on 16 vCPUs (AMD EPYC), summing to 22 min.", "r²SCAN relaxation, 5 runs (spin-polarised): from 31 s (30 atoms, 147 k-points, 6 steps) to 5.0 min (120 atoms, 32 k-points, 7 steps) on 16 vCPUs (AMD EPYC), summing to 8.0 min.", "r²SCAN single point with band energies, 2 runs (30 atoms, 576 k-points, spin-polarised): 69 s (bands at 72 k-points) and 71 s (bands at 37 k-points) on 16 vCPUs (AMD EPYC).", "r²SCAN single point with density of states (30 atoms, 50 k-points, 400-point k-mesh for the density of states, spin-polarised): 26 s on 16 vCPUs (AMD EPYC).", "r²SCAN+SOC single point with density of states (30 atoms, 50 k-points, 400-point k-mesh for the density of states): 82 s on 16 vCPUs (AMD EPYC).", "Together these used 9.3 vCPU-hours."]}}